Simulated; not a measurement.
{"formula": "SrHgGa2Cl8", "space_group": "R-3", "property": "spin–orbit splittings at the band edges", "method": {"name": "r²SCAN with spin–orbit coupling", "program": "dft", "known_error": "In our tests on 11 semiconductors with no atom heavier than tellurium, r²SCAN's split-off energies were typically 5% under the measured ones (in Carrier and Wei, arXiv:cond-mat/0403409), while its gaps are usually too narrow, and its spin splittings have had only one test against measurement (Sakano et al., arXiv:1205.3005)."}, "notes": ["The bands, and so the gap, were made self-consistent with spin–orbit coupling, with no atom moved.", "The crystal has an inversion, which with time reversal keeps every level twofold, so no band's spins are split.", "Coordinates of k are in the reciprocal axes of the conventional cell.", "The remaining notes are on the crystal's structure and ground state.", "The gap of a halide in r²SCAN+rVV10 is typically 25 to 35% too narrow, by our tests."], "caution": "The crystal's structure or ground state is in some doubt; see the notes after the results.", "values": {"r²SCAN_gap_without_the_coupling_eV": 2.91, "r²SCAN_gap_with_the_coupling_eV": 2.92, "valence_top_at": "zone-boundary point k = (0.5, 0, 0.5)", "conduction_bottom_at": "Γ", "valence_spin_splitting_meV": 0, "valence_spin_splitting_coefficient_α_eV_Å": 0, "conduction_spin_splitting_meV": 0, "conduction_spin_splitting_coefficient_α_eV_Å": 0}, "structure": {"cell": {"a": 6.529, "c": 27.624}, "sites": [["Sr", "3a", 0, 0, 0], ["Hg", "3b", 0, 0, 0.5], ["Ga", "6c", 0, 0, 0.2422], ["Cl", "6c", 0, 0, 0.1655], ["Cl", "18f", 0.0303, 0.3263, 0.2736]], "relaxed_in": "r²SCAN+rVV10", "starting_structure": "a calculated one from the Alexandria database"}, "ground_state": {"method": "r²SCAN+rVV10", "program": "dft", "energy_above_hull_meV_per_atom": 70, "magnetic_order": "none"}, "notes_on_the_results": {"notes": ["Without the coupling, neither edge is a threefold level that lies clear of the other bands, so no split-off energy is given.", "The remaining notes are on the crystal's structure and ground state.", "The crystal's relaxation moved far from the starting structure.", "The crystal's strongest bonds, judged by their lengths, formed layers before its relaxation, and now form a three-dimensional network."]}, "run_times": {"this_property": ["r²SCAN single point, 2 runs (12 atoms): 9 s (32 k-points) and 24 s (196 k-points) on 4 vCPUs (Intel Xeon).", "r²SCAN single point with band energies (12 atoms, 32 k-points, bands at 51 k-points): 16 s on 16 vCPUs (Intel Xeon).", "r²SCAN single point with band energies (12 atoms, 32 k-points, bands at 47 k-points): 20 s on 4 vCPUs (Intel Xeon).", "r²SCAN+SOC single point with band energies (12 atoms, 32 k-points, with a search for the band edges over many further k-points): 27 s on 16 vCPUs (Intel Xeon).", "Together these used 15 vCPU-minutes."]}}